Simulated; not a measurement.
{"formula": "BaAgAl2Sn", "space_group": "I4mm", "property": "optical response and colour of a metal", "method": {"name": "r²SCAN", "program": "dft", "known_error": "In our tests on 21 metals, its reflectance near 633 nm missed the measured one by 4 percentage points in the median, but by 19 to 28 in copper, TiN and AuAl₂, and in an earlier test by 38 in VN."}, "notes": ["The spectrum is that of independent particles, without local fields or spin–orbit coupling. The free electrons' damping isn't calculated, but taken as 0.1 eV. The transitions between bands are smeared by 0.1 eV, and their lifetimes, which would smooth peaks and dips, are left out.", "A reflectance is a flat surface's at normal incidence, and the colour is that of its mirror reflection in daylight. They and ε are means over polarisations. The film is free-standing and has that mean ε, and the sunlight is AM1.5G. The sphere is far smaller than the wavelength, and a value for a range is a mean over photon energy. The dip is the lowest clear local minimum from 390 to 750 nm, and its place is only rough.", "r²SCAN puts the filled d bands of Ag too high, so any transitions from them begin too low, in a true metal by some tenths of an eV.", "The lowest plasmon is taken as the first energy at which ε₁ rises through zero with an ε₂ under 2, or under 5 if that zero is sharp. The strongest peak of energy loss can lie far higher. Over 8 eV ε₁ often grazes zero, so the plasmon can be many eV wide, and another zero could have counted. Its energy hasn't been tested against measurement."], "values": {"unscreened_plasma_energy_of_free_electrons_eV": 3.96, "least_unscreened_plasma_energy_over_polarisations_eV": 1.67, "polarisation_of_plasmon_and_onset": "across c", "lowest_plasmon_eV": 11.83, "interband_onset_eV": null, "reflectance_percent": {"450 nm": 58, "550 nm": 57, "633 nm": 56, "650 nm": 55}, "permittivity_at_633_nm": {"ε1": 8.3, "ε2": 29}, "dip_in_reflectance": {"wavelength_nm": 510, "reflectance_percent": 52}, "interband_ε2": {"0.5 eV": 31, "0.75 eV": 23, "1 eV": 10, "1.25 eV": 14, "1.5 eV": 16, "2 eV": 29, "3 eV": 17, "5 eV": 5.2}, "colour_CIELAB": {"L*": 80, "a*": 2, "b*": -1, "C*": 3}, "sunlight_absorbed_by_an_opaque_piece_percent": 44, "daylight_through_a_10_nm_film_percent": 18, "width_of_hyperbolic_range_eV": 0.03, "absorption_of_a_small_sphere_in_water_um2_per_um3": {"400 to 700 nm": 12, "700 to 1350 nm": 6.0}, "mean_interband_ε2_from_800_to_2500_nm": 17}, "structure": {"cell": {"a": 4.556, "c": 12.045}, "sites": [["Ba", "2a", 0, 0, 0], ["Ag", "2a", 0, 0, 0.3696], ["Al", "4b", 0, 0.5, 0.2585], ["Sn", "2a", 0, 0, 0.6132]], "relaxed_in": "r²SCAN", "starting_structure": "a guess, made by putting other elements into another crystal's structure, and relaxing or resizing it with learned potentials"}, "ground_state": {"method": "r²SCAN", "program": "dft", "energy_above_hull_meV_per_atom": 6, "magnetic_order": "none"}, "notes_on_the_results": {"notes": ["The free electrons' plasma energy is 3.96 eV (4.7 across c and 1.7 along c). The plasmon is given for light polarised across c, where the crystal conducts best. That polarisation's ε₁ first rises through zero at 1.20 eV, but with an ε₂ of 13 that is too damped to count as a plasmon. The lowest zero that is sharp, or has little loss, is the plasmon at 11.83 eV.", "Up to 8 eV, the mean ε₂ of the transitions between bands has a local peak of 29 at 2.0 eV. For light polarised across c, the ε₂ of the transitions between bands is already over 1 at 0.3 eV, the lowest energy that is looked at, so no onset is given. A clear window, in which it stays under 1 just above the plasmon, is looked for only where the plasmon lies under 5 eV.", "Between 0.5 and 5 eV, a small sphere of it in water absorbs with its most prominent peak at 1.11 eV, where its cross-section for each volume is 7.7 μm² per μm³ and ε is −4.0 + 11i for the polarisation that absorbs most. By 5 eV that cross-section has risen further, to 99. The sphere's plasmon needs ε₁ near −3.5 and a small ε₂.", "From 0.3 eV, the lowest energy that is looked at, to 1.20 eV, ε₁ is negative for one polarisation and positive for another, and that is the widest of several such stretches. But to count as hyperbolic it has to be larger in size than ε₂ in both, and no such range is 0.05 eV wide. Within that stretch it comes nearest at 1.00 eV, where ε is −12 + 11i across c and 16 + 14i along c."]}, "run_times": {"this_property": ["r²SCAN single point with independent-particle optics (5 atoms, 512 k-points, 41 empty bands): 4.3 min on 4 vCPUs (AMD EPYC)."]}}